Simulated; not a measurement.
{"formula": "Rb3PbCr2Br9", "space_group": "Cm", "property": "band gap", "method": {"name": "HSE06, without phonons or spin–orbit coupling, but for the values that name the coupling", "program": "dft", "known_error": "In our tests on 44 magnetic insulators of 3d metals, HSE06 missed the measured gap, mostly an edge of absorption, by 0.7 eV on average, and was usually too wide."}, "notes": ["The least direct gap is taken within one spin.", "HSE06's band edges were sought on its k-mesh, at points where the ground state's bands lie at or near their edges, and where its own levels pointed to a narrower gap. So a place that symmetry doesn't fix is usually taken from those bands, and is only rough.", "HSE06 can hold up moments and open a false gap in a compound that is really a metal, as many with one d electron or a mixed valence are.", "That is with the moments along c, and is only an estimate, since a magnet's band edges may be other states in the two methods.", "Coordinates of k are in the reciprocal axes of the conventional cell.", "The remaining notes are on the crystal's structure and ground state.", "r²SCAN+U+rVV10 can choose the wrong magnetic order, or give one to a crystal that really has none.", "With a U, an order of the d orbitals can distort a crystal far more than it really does."], "values": {"band_gap_eV": 1.83, "gap_type": "indirect", "valence_top_at": "zone-boundary point k = (0.5, 0.5, −0.5)", "conduction_bottom_at": "near k = (1, 0.33, −0.5)", "least_direct_gap_eV": 1.91, "least_direct_gap_at": "near k = (0.71, 0.33, 0.41)", "band_gap_with_spin_orbit_eV": 1.76, "sizes_of_the_largest_moments_within_atomic_spheres_μB": {"Cr": 3.59}}, "structure": {"cell": {"a": 13.561, "b": 7.579, "c": 9.479, "beta": 90.59}, "sites": [["Rb", "2a", 0, 0, 0], ["Rb", "2a", 0.3207, 0, 0.3572], ["Rb", "2a", 0.6513, 0, 0.6742], ["Pb", "2a", 0.3282, 0, 0.8495], ["Cr", "2a", 0.6552, 0, 0.1922], ["Cr", "2a", 0.9877, 0, 0.4916], ["Br", "2a", 0.164, 0, 0.6554], ["Br", "2a", 0.5294, 0, 0.9931], ["Br", "2a", 0.7869, 0, 0.3796], ["Br", "4b", 0.0455, 0.2418, 0.3209], ["Br", "4b", 0.2597, 0.2582, 0.0498], ["Br", "4b", 0.4263, 0.2641, 0.6629]], "relaxed_in": "r²SCAN+U+rVV10 (U = 1 eV on Cr)", "starting_structure": "a calculated one from the Alexandria database"}, "ground_state": {"method": "r²SCAN+U+rVV10", "program": "dft", "energy_above_hull_meV_per_atom": 43, "band_gap_eV": 0.57, "band_gap_with_spin_orbit_eV": 0.5, "magnetic_order": "ferromagnetic"}, "notes_on_the_results": {"notes": ["At their nearest, the two edges' k-points lie 0.27 Å⁻¹ apart.", "Both edges belong to the majority spin.", "The gap with spin–orbit coupling is HSE06's, less the 0.07 eV that the coupling takes from the gap in r²SCAN+U+rVV10 on this structure.", "The coupling changes the ground state's gap by at most a third, and on average narrows its direct gaps by under a third of the least one, so the bands are taken not to be inverted by it.", "The remaining notes are on the crystal's structure and ground state.", "The crystal's relaxation began in space group P-3m1 with 15 atoms in the primitive cell, and didn't keep that symmetry."]}, "run_times": {"this_property": ["HSE06 single point with band energies (15 atoms, 18 k-points, bands at 6 k-points, spin-polarised): 1.8 min on 16 vCPUs (Intel Xeon)."]}}